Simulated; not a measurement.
{"formula": "MnPt", "space_group": "P4/mmm", "property": "dilute substitutional solute", "of": {"solute": "Bi"}, "method": {"name": "r²SCAN supercell, relaxed in a fixed cell and corrected for its strain", "program": "dft", "known_error": "In pure non-magnetic metals, plain r²SCAN missed 22 measured heats of solution by 0.13 eV on average and up to 0.5, 32 changes of volume by 0.6 Å³ and up to 3.8, with transition metals' the worst, and 18 bindings with a vacancy by 0.07 eV and up to 0.2, and all three heats at saturation were 0.3 to 0.7 eV too high; no compound was checked; no magnet was checked in this functional."}, "notes": ["One atom of Bi took the place of one of Mn or Pt in an antiferromagnetic supercell of 48 atoms that repeats every 9.3 Å, and the atoms were relaxed in the fixed cell. Each of two unlike sites was calculated.", "No site between the atoms was calculated. Each relaxation kept its starting symmetry, so a lower form with less would have been missed. Zero-point motion and the entropy of vibrations are left out.", "The values leave out spin–orbit coupling.", "The remaining notes are on the crystal's structure and ground state.", "r²SCAN can give a metal moments that are too large, or that the real one lacks, and can choose the wrong order.", "r²SCAN's large moments on Mn made several metals' volumes over 5% too large in our tests."], "caution": "Some of these results are doubtful; see the notes after them.", "values": {"replaces": "Mn", "heat_of_solution_from_its_element_eV": 2.15, "chemical_potential_of_the_replaced_atom_for_that_heat_from_its_element_eV": -1.23, "heat_of_solution_at_saturation_eV": 2.42, "change_of_volume_Å3_per_solute_atom": 14.7}, "structure": {"cell": {"a": 2.834, "c": 3.659}, "sites": [["Mn", "1a", 0, 0, 0], ["Pt", "1d", 0.5, 0.5, 0.5]], "relaxed_in": "r²SCAN", "starting_structure": "a measured one from the Crystallography Open Database"}, "ground_state": {"method": "r²SCAN", "program": "dft", "energy_above_hull_meV_per_atom": 0, "magnetic_order": "antiferromagnetic"}, "notes_on_the_results": {"notes": ["Its heat of solution on Mn is 2.15 eV, counted from rhombohedral Bi (space group R-3m). That is for the growth of the host that favours the solute most, with a chemical potential, counted from the element at 0 K, of −1.23 eV for Mn, in equilibrium with solid Mn₃Pt₅ (structure by analogy). It would be 3.02 eV on Pt, in the growth that favours each. At saturation the heat on Mn is 2.42 eV, with chemical potentials, counted from the elements at 0 K, of −0.27 eV for Bi and −1.23 eV for Mn, in equilibrium with solid Mn₃Pt₅ (structure by analogy) and solid PtBi₂ from the Materials Project. The higher that is, the less dissolves.", "Relaxing moves the nearest atoms: 8 Pt by 0.09 Å outwards on average; 4 Mn by 0.09 Å outwards on average. By the cell's stress and the host's bulk modulus, each atom of Bi would swell the crystal by 14.7 Å³, or 100% of a mean atom's volume. For the fixed cell's strain, 0.11 eV has been taken off its energy there. For so large a misfit, larger cells changed the heats by up to 0.2 eV in our tests. The Bi has next to no moment."]}, "run_times": {"this_property": ["Choice of a supercell: 3 s on 16 vCPUs (Intel Xeon).", "r²SCAN single point, 3 runs (4 atoms, 2,592 k-points, spin-polarised): 36 to 39 s each on 4 vCPUs (AMD EPYC), summing to 1.9 min.", "r²SCAN single point, 2 runs (48 atoms, 216 k-points, spin-polarised): 5.4 to 5.6 min each on 16 vCPUs (AMD EPYC).", "r²SCAN relaxation in a fixed cell, 4 runs (48 atoms, 3×3×3 k-mesh, spin-polarised): from 69 s (4 steps) to 92 s (5 steps) on 16 vCPUs (AMD EPYC), summing to 5.5 min.", "Together these used 4.5 vCPU-hours.", "Its runs, timed or not, include those on the perfect crystal, but not any shared ones behind its elements' energies and its competing phases."]}}